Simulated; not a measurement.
{"formula": "CsBiGeCl6", "space_group": "P312", "property": "refractive index and optical absorption", "method": {"name": "r²SCAN with spin–orbit coupling, by independent particles, with the shift that would give HSE06's gap without the coupling, and without excitons, local fields or phonons", "program": "dft", "known_error": "In our tests it missed 15 measured gaps of compounds of Tl, Pb or Bi by 0.4 eV on average, mostly too low, and eight refractive indices were 4% too high."}, "notes": ["Each transition is smeared by 0.1 eV, which limits how well an onset is placed.", "The remaining notes are on the crystal's structure and ground state.", "Without spin–orbit coupling, the gap in r²SCAN+rVV10 of a compound of Pb, Bi or Po can be far wider than the real one, as it is in PbTe and Bi₂Te₃.", "With spin–orbit coupling a gap in r²SCAN+rVV10 is usually too narrow, so it needn't be nearer the real one than the gap without."], "structure": {"cell": {"a": 6.964, "c": 7.587}, "sites": [["Cs", "1a", 0, 0, 0], ["Ge", "1d", "1/3", "2/3", 0.5], ["Bi", "1f", "2/3", "1/3", 0.5], ["Cl", "6l", 0.3729, -0.0052, 0.7076]], "relaxed_in": "r²SCAN+rVV10", "starting_structure": "a guess, made by putting other elements into a known structure and scaling its cell"}, "values": {"refractive_index_at_long_wavelengths": 1.9, "electronic_permittivity": 3.61, "refractive_index_at_589_nm": 1.98, "refractive_index_at_589_nm_by_polarisation": {"across c": 1.99, "along c": 1.96}, "birefringence_at_long_wavelengths": 0.018, "birefringence_at_589_nm": 0.025, "abbe_number": 15, "onset_of_direct_absorption_at_1_per_μm_eV": 3.26, "onset_above_band_gap_eV": 0.06, "onset_of_direct_absorption_at_10_per_μm_eV": 3.87, "direct_absorption_at_589_nm_per_μm": 0, "efficiency_of_an_ideal_solar_cell_0.5_μm_thick_by_direct_absorption_percent": 1.6}, "ground_state": {"method": "r²SCAN+rVV10", "program": "dft", "energy_above_hull_meV_per_atom": 69, "magnetic_order": "none"}, "notes_on_the_results": {"notes": ["Every transition is moved up by 0.55 eV, which without the coupling would make the least direct gap 4.07 eV, as in HSE06. The coupling narrows r²SCAN's least direct gap by 0.84 eV, to 2.68 eV, which the shift makes 3.23 eV. It narrows r²SCAN's band gap by 0.82 eV, and the same change turns the 4.02 eV in HSE06 into 3.20 eV.", "The polarisations' onsets lie close together: their spread, from where one reaches 1 per μm to where all do, is 0.04 eV.", "Up to 10 eV, the mean ε₂, smoothed by 0.1 eV, has peaks of 3.3 at 4.0 eV, 6.7 at 5.4 eV, 5.5 at 6.9 eV and 1.9 at 9.6 eV.", "Without the coupling, by the same functional and shift, absorption would reach 1 per μm at 4.18 eV, which is 0.16 eV above its band gap of 4.02 eV; the spread between polarisations would be 0.17 eV; the index at 589 nm would be 1.93; the Abbe number would be 19.4; a film's efficiency would be 0.0%."]}, "run_times": {"this_property": ["r²SCAN single point, 2 runs (9 atoms): 7 s (48 k-points) and 21 s (150 k-points) on 4 vCPUs (Intel Xeon).", "r²SCAN single point with band energies, 2 runs (9 atoms, 48 k-points): 15 s (bands at 10 k-points) and 16 s (bands at 34 k-points) on 4 vCPUs (Intel Xeon).", "HSE06 single point with band energies (9 atoms, 3×3×3 k-mesh, bands at 5 k-points): 27 s on 16 vCPUs (Intel Xeon).", "r²SCAN+SOC single point with band energies (9 atoms, 48 k-points, with a search for the band edges over many further k-points): 16 s on 16 vCPUs (Intel Xeon).", "r²SCAN+SOC single point with independent-particle optics (9 atoms, 4×4×4 k-mesh, 16×16×16 k-mesh for the optics, 190 bands): 9.7 min on 16 vCPUs (Intel Xeon).", "r²SCAN single point with independent-particle optics (9 atoms, 4×4×4 k-mesh, 16×16×16 k-mesh for the optics, 95 bands): 1.7 min on 16 vCPUs (Intel Xeon).", "r²SCAN single point with independent-particle optics (9 atoms, 4×4×4 k-mesh, 95 bands, k·p interpolation between the k-points): 29 s on 4 vCPUs (Intel Xeon).", "Together these used 3.3 vCPU-hours."]}}